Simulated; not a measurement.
{"formula": "SrCaB5O9Cl·H2O", "space_group": "P1", "property": "refractive index and optical absorption", "method": {"name": "r²SCAN by independent particles, moved to HSE06's gap, without excitons, local fields, phonons or spin–orbit coupling", "program": "dft", "known_error": "In our tests on 54 crystals with direct gaps over 1.2 eV, it missed the refractive index measured below the gap by 3% on average, while Abbe numbers were about a quarter too high, and absorption near the edge was often only half the measured."}, "notes": ["The onsets share the error of HSE06's gap. In our tests on 19 crystals other than halides to which it gave over 6 eV, HSE06 missed the measured gap, mostly an edge of absorption, by 0.65 eV on average, and was usually too narrow.", "The remaining notes are on the crystal's structure and ground state.", "The gap in r²SCAN is typically 20 to 30% too narrow, by our tests."], "structure": {"cell": {"a": 6.384, "b": 6.463, "c": 6.602, "alpha": 76.87, "beta": 61.28, "gamma": 60.75}, "sites": [["Sr", "1a", -0.0085, 0.0192, -0.0017], ["Ca", "1a", 0.6705, 0.5347, 0.4598], ["H", "1a", 0.1168, 0.4171, 1.0094], ["H", "1a", 0.8805, 0.5882, -0.0495], ["B", "1a", 0.1889, 0.4231, 0.4506], ["B", "1a", 0.3235, 0.0135, 0.3416], ["B", "1a", 0.5355, 0.9667, 0.89], ["B", "1a", 0.569, 0.0933, 0.4929], ["B", "1a", 0.9751, 0.8628, 0.5511], ["O", "1a", 0.1272, 0.2626, 0.4169], ["O", "1a", 0.2232, 0.853, 0.5085], ["O", "1a", 0.3546, 0.9812, 0.1133], ["O", "1a", 0.4194, 0.3521, 0.4667], ["O", "1a", 0.4331, 0.0264, 0.7319], ["O", "1a", 0.5803, 0.9601, 0.3308], ["O", "1a", 0.8051, 0.8834, 0.8151], ["O", "1a", 0.829, 0.062, 0.4409], ["O", "1a", 0.9358, 0.4496, 0.0447], ["O", "1a", 0.9959, 0.6497, 0.4811], ["Cl", "1a", 0.4663, 0.4813, 0.9254]], "relaxed_in": "r²SCAN", "starting_structure": "a measured one from the Crystallography Open Database"}, "values": {"refractive_index_at_long_wavelengths": 1.65, "electronic_permittivity": 2.71, "refractive_index_at_589_nm": 1.66, "refractive_index_at_589_nm_by_polarisation": {"at 37° from b": 1.64, "at 50° from c": 1.65, "at 22° from a": 1.68}, "birefringence_at_long_wavelengths": 0.035, "birefringence_at_589_nm": 0.035, "abbe_number": 75, "onset_of_direct_absorption_at_1_per_μm_eV": 7.72, "onset_above_band_gap_eV": 0.58, "onset_of_direct_absorption_at_10_per_μm_eV": 8.37, "direct_absorption_at_589_nm_per_μm": 0, "efficiency_of_an_ideal_solar_cell_0.5_μm_thick_by_direct_absorption_percent": 0.0}, "ground_state": {"method": "r²SCAN", "program": "dft", "energy_above_hull_meV_per_atom": 0, "magnetic_order": "none"}, "notes_on_the_results": {"notes": ["Every transition is moved up by 1.09 eV, which makes the least direct gap 7.31 eV, as in HSE06. The band gap in HSE06 is 7.15 eV, and without phonons nothing is absorbed between the two.", "The transition across r²SCAN's least direct gap, at Γ, is weak: its Kane energy 2|p|²/m is 0.04 eV, as a mean over polarisations. The first transition at that point whose mean Kane energy is 1 eV or more lies 0.65 eV higher.", "Direct absorption that is under 1 per μm, but can still matter in a thick piece, begins at the least direct gap of 7.31 eV.", "Some polarisation reaches 1 per μm at 7.52 eV, and at 7.97 eV all of them do, a spread of 0.45 eV. The first polarisation lies at 19° from b and the last nearly perpendicular to the ab plane, 84° apart.", "Up to 14 eV, the mean ε₂, smoothed by 0.1 eV, has a peak of 3.6 at 10.7 eV."]}, "run_times": {"this_property": ["HSE06 single point with band energies (20 atoms, 3×3×3 k-mesh, bands at 7 k-points): 21 s on 16 vCPUs (AMD EPYC).", "r²SCAN single point with independent-particle optics, 2 runs (20 atoms, 120 k-points): 22 s (1 k-point for the optics, 47 empty bands) and 3.7 min (64 empty bands, k·p interpolation between the k-points) on 16 vCPUs (AMD EPYC).", "Together these used 71 vCPU-minutes."]}}